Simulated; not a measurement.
{"subject": "A step of wet etching: the Si–O bond of Si(OH)₃–OB(OH)₂, attacked in water by water, with 3 further water molecules", "context": "The cluster is a free molecule that stands for one site of borosilicate glass, with no lattice to hold it. The etchant is met in rinses and every aqueous bath. Clusters and etchants are crossed systematically, so this needn't be a workable etch, and one step's rate isn't a film's etch rate.", "cluster_smiles": "OB(O)[O:2][Si:1](O)(O)O", "etchant_smiles": "[OH2:3]", "numbered_atoms": "1 is the centre, 2 leaves it, and 3 or an atom like it attacks. Protons on N, O, S and halogens are free to move, so the names are of the starting forms.", "total_charge": 0, "method": {"search": "A learned potential (OrbMol-v2), with a correction for the solvent that we fitted to DFT, searched at random for the complexes, intermediates and saddles, with protons passing directly or by way of the other molecules. It kept only paths on which the named etchant breaks the named bond, though a water may bind the centre too, and which leave the cluster's other bonds whole. So an attack by another of the molecules, on another bond or on a capping group may be faster. Most of that search ran on a quicker network that we taught to copy the potential, which then refined the lowest. All structures are closed shells, so no path by way of radicals, or of the solid's own electrons and holes, was searched.", "structures_and_vibrations": "B3LYP-D4 in PySCF, in a C-PCM continuum of water with SMD's radii (but at least 2 Å for metals), then converged the lowest candidates, followed each saddle downhill to both its ends by relaxations in short steps, and gave the vibrations, by differences of its forces. Its basis is def2-SVP on H to F, and def2-TZVP on heavier atoms without the main groups' f functions, with diffuse functions on N, chalcogens and halogens. Every structure, vibration and energy here is from DFT or beyond. ", "energies": "Final energies are single points by PySCF, in the def2-TZVPD basis with density fitting, in SMD's continuum of water at 25 °C, with SMD18's radii for Br and I and at least 2 Å for each metal. Elements past Kr have def2's scalar-relativistic core potentials, and there is no other relativity, no spin–orbit coupling and no counterpoise correction. The second continuum is C-PCM, with 1.2 times the van der Waals radii (1.32 Å for H, and at least 2.4 Å for metals) and no surface tensions. The values in a vacuum are on the same structures. There most ions with two or more negative charges don't bind their last electrons, which only the basis holds in. CCSD(T) is a composite estimate of its basis limit in a vacuum, with ωB97M-V's solvation energy added: Hartree–Fock in quadruple zeta, MP2's correlation extrapolated from triple and quadruple zeta (both by PySCF), and Psi4's DLPNO-CCSD(T) less its local MP2 in triple zeta, with its normal cut-offs, but for a tight one on pairs and looser ones on triples. The bases are jun-cc-pV(n+d)Z for H, B to F and Al to Cl, cc-pwCVnZ for the d block, and aug-cc-pwCVnZ less its highest diffuse shell for the heavier p block, with core potentials from Cu on. The d block's outer cores and the heavier p block's d shells are correlated, and other cores are frozen. On 14 small reactions of ours, the local approximation was 0.014 eV (0.6% of their mean size) from canonical CCSD(T) on average, and at most 0.04 eV (3%), and bound every complex a little too weakly.", "charges_and_bond_orders": "Charges, Wiberg's bond orders (both in intrinsic atomic orbitals) and frontier levels are ωB97M-V's in SMD. Atoms are numbered by their lines in that point's own structure, and angles are in degrees.", "free_energies": "A free energy adds to each method's energy the zero-point and thermal terms of a rigid rotor and harmonic oscillator, with Grimme's free-rotor entropy for soft modes, at 1 mol/L. Each state is the lowest arrangement that was found for it, with no symmetry number or entropy of conformers, so values are for one bond. Changes of conformer and of hydrogen bonds, the moves of protons away from an intermediate's centre or within the reactants' and products' complexes, and a metal's uptake of water are all taken to be fast.", "barriers_and_rates": "The barrier is the largest rise in free energy along the path, from the separate reactants, their complex, or any intermediate that is reached before that rise's top. B3LYP-D4, with estimated thermal terms, judges which minima off the path are so reached. But where such a minimum seemed deep enough to raise the barrier, and its way in lay within about 30 kJ/mol of that top, ωB97M-V at 25 °C settles it for all methods. Every method's barrier is along the path that is lowest by ωB97M-V, which needn't be its own lowest. Rates are Eyring's, with no tunnelling or recrossing. The continuum is that of pure water at 25 °C at every temperature, which is a rough stand-in for a hot or concentrated bath, and its own entropy is counted in the energy. Bringing molecules together costs a gas's entropy here, so a barrier from the separate reactants probably grows too fast with temperature, by roughly 15 kJ/mol in 100 K, and these rates give no reliable activation energy."}, "known_errors": "These calculations missed their check against measurements, in every method. On 31 measured rates of molecules in water, ωB97M-V's barriers are 13 kJ/mol (17%) off on average, which is over a hundredfold in rate. It orders 49 of 53 clearly different pairs of molecules' rates rightly, but its differences are about as far off as the measured ones are large. Against 19 etch rates of Si, Ge and their compounds, each taken as one site's barrier, it's 27 kJ/mol (30%) off, and orders only 16 of 21 clear pairs rightly, so it doesn't predict selectivities. Its 22 activation energies are 30 kJ/mol (51%) too low on average. No molecule tested an oxidation, fluoride's attack on Si, or any bond of Si or Ge but Si–O, and nothing tested HfO₂, ZrO₂, a low-k film or any III–V compound but AlN. For Si–O bonds, ωB97M-V's barriers are 13 kJ/mol (19%) too high on average for four methylsiloxanes with H₃O⁺ and OH⁻, but 30 (30%) too low against six etch rates of silica. In our own tests, three new searches in place of the one, with an earlier and less thorough way of following them up, moved 102 barriers by 4 kJ/mol (6%) on average, 13 of them by over 10, and by at most 26. Converging and vibrating the structures again in a triple-zeta basis on every atom moved 21 smaller cases' barriers by 1.2 kJ/mol (1.4%) on average, and by at most 4. The forces leave out the grid's response. Adding it, on a finer grid, moved 34 structures' free energies by 0.3 kJ/mol on average (0.4% of a typical barrier), and by at most 3.", "separate_reactants": {"about": "The zero of every level is the cluster alone at 1 mol/L, and the etchant together with its waters at 13.8 mol/L, which is pure water's 55.3 shared among such clusters, each in the continuum.", "cluster": {"centre": "Si5", "centre's_charge": 1.98, "centre's_neighbours": [{"atoms": "Si5–O4", "group": "O(B), which leaves", "length_ang": 1.634, "bond_order": 0.67, "charge": -0.89, "hydrogen_bonds_accepted": 0}, {"atoms": "Si5–O6", "group": "OH", "length_ang": 1.635, "bond_order": 0.75, "charge": -0.91, "hydrogen_bonds_accepted": 0, "angle_from_the_leaving_atom": 105}, {"atoms": "Si5–O7", "group": "OH", "length_ang": 1.631, "bond_order": 0.76, "charge": -0.91, "hydrogen_bonds_accepted": 0, "angle_from_the_leaving_atom": 113}, {"atoms": "Si5–O8", "group": "OH", "length_ang": 1.629, "bond_order": 0.76, "charge": -0.91, "hydrogen_bonds_accepted": 0, "angle_from_the_leaving_atom": 109}], "highest_filled_eV": -11.565, "lowest_empty_eV": 0.49}, "etchant_with_its_waters": {"molecules": "4 H₂O", "highest_filled_eV": -11.552}}, "mechanism": "associative: the centre takes a new group, and the bond breaks afterwards", "lowest_path_found": [{"point": "the reactants' complex", "molecules": "BSiH₅O₆ + 4 H₂O", "free_energy_at_25_C_kJ_per_mol": {"ωB97M-V": 11.5, "PBE0-D3(BJ)": 6.6, "r²SCAN-D4": 4.1, "LC-ωPBE-D3(BJ)": 14.5, "ωB97M-V in C-PCM": 12.2}, "energy_without_thermal_terms_by_ωB97M-V_kJ_per_mol": -48.5, "centre": "Si5", "centre's_charge": 1.96, "centre's_neighbours": [{"atoms": "Si5–O4", "group": "O(B), which leaves", "length_ang": 1.636, "bond_order": 0.67, "charge": -0.88, "hydrogen_bonds_accepted": 0}, {"atoms": "Si5–O6", "group": "OH", "length_ang": 1.628, "bond_order": 0.77, "charge": -0.93, "hydrogen_bonds_accepted": 0, "angle_from_the_leaving_atom": 111}, {"atoms": "Si5–O7", "group": "OH", "length_ang": 1.633, "bond_order": 0.76, "charge": -0.91, "hydrogen_bonds_accepted": 0, "angle_from_the_leaving_atom": 109}, {"atoms": "Si5–O8", "group": "OH", "length_ang": 1.631, "bond_order": 0.75, "charge": -0.92, "hydrogen_bonds_accepted": 1, "angle_from_the_leaving_atom": 109}]}, {"point": "saddle 1", "what": "Between the two ends of its descents, Si5–O9 forms.", "unstable_mode_per_cm": "136i", "that_mode_mostly_changes": ["Si5–O9"], "free_energy_at_25_C_kJ_per_mol": {"ωB97M-V": 46.2, "PBE0-D3(BJ)": 48.2, "r²SCAN-D4": 43.4, "LC-ωPBE-D3(BJ)": 50.9, "ωB97M-V in C-PCM": 45.0}, "energy_without_thermal_terms_by_ωB97M-V_kJ_per_mol": -11.2, "note": "By ωB97M-V, with the thermal terms, it lies under a neighbouring minimum, and so is no barrier from that side.", "centre": "Si5", "centre's_charge": 1.91, "centre's_neighbours": [{"atoms": "Si5–O4", "group": "O(B), which leaves", "length_ang": 1.692, "bond_order": 0.61, "charge": -0.89, "hydrogen_bonds_accepted": 0}, {"atoms": "Si5–O6", "group": "OH", "length_ang": 1.652, "bond_order": 0.73, "charge": -0.91, "hydrogen_bonds_accepted": 0, "angle_from_the_leaving_atom": 99}, {"atoms": "Si5–O7", "group": "OH", "length_ang": 1.666, "bond_order": 0.69, "charge": -0.88, "hydrogen_bonds_accepted": 1, "angle_from_the_leaving_atom": 99}, {"atoms": "Si5–O8", "group": "OH", "length_ang": 1.635, "bond_order": 0.75, "charge": -0.9, "hydrogen_bonds_accepted": 1, "angle_from_the_leaving_atom": 99}, {"atoms": "Si5–O9", "group": "OH₂", "length_ang": 2.247, "bond_order": 0.23, "charge": -0.73, "hydrogen_bonds_accepted": 0, "angle_from_the_leaving_atom": 177}], "other_imaginary_modes_counted_as_real_per_cm": ["4i"]}, {"point": "intermediate 1", "what": "an adduct", "molecules": "BSiH₇O₇ + 3 H₂O", "free_energy_at_25_C_kJ_per_mol": {"ωB97M-V": 47.4, "PBE0-D3(BJ)": 47.9, "r²SCAN-D4": 43.3, "LC-ωPBE-D3(BJ)": 50.1, "ωB97M-V in C-PCM": 48.2}, "energy_without_thermal_terms_by_ωB97M-V_kJ_per_mol": -13.9, "centre": "Si5", "centre's_charge": 1.9, "centre's_neighbours": [{"atoms": "Si5–O4", "group": "O(B), which leaves", "length_ang": 1.717, "bond_order": 0.58, "charge": -0.89, "hydrogen_bonds_accepted": 0}, {"atoms": "Si5–O6", "group": "OH", "length_ang": 1.662, "bond_order": 0.72, "charge": -0.92, "hydrogen_bonds_accepted": 0, "angle_from_the_leaving_atom": 96}, {"atoms": "Si5–O7", "group": "OH", "length_ang": 1.677, "bond_order": 0.68, "charge": -0.88, "hydrogen_bonds_accepted": 1, "angle_from_the_leaving_atom": 96}, {"atoms": "Si5–O8", "group": "OH", "length_ang": 1.648, "bond_order": 0.73, "charge": -0.9, "hydrogen_bonds_accepted": 1, "angle_from_the_leaving_atom": 96}, {"atoms": "Si5–O9", "group": "OH₂", "length_ang": 2.034, "bond_order": 0.32, "charge": -0.7, "hydrogen_bonds_accepted": 0, "angle_from_the_leaving_atom": 177}], "imaginary_modes_counted_as_real_per_cm": ["17i"]}, {"point": "saddle 2", "what": "Between the two ends of its descents, H18 moves from O9 to O10 and H20 moves from O10 to O12.", "unstable_mode_per_cm": "633i", "that_mode_mostly_changes": ["O12–H20", "O10–H20"], "free_energy_at_25_C_kJ_per_mol": {"ωB97M-V": 77.9, "PBE0-D3(BJ)": 69.3, "r²SCAN-D4": 60.7, "LC-ωPBE-D3(BJ)": 74.2, "ωB97M-V in C-PCM": 84.3}, "energy_without_thermal_terms_by_ωB97M-V_kJ_per_mol": 15.1, "centre": "Si5", "centre's_charge": 1.88, "centre's_neighbours": [{"atoms": "Si5–O4", "group": "O(B), which leaves", "length_ang": 1.768, "bond_order": 0.53, "charge": -0.89, "hydrogen_bonds_accepted": 0}, {"atoms": "Si5–O6", "group": "OH", "length_ang": 1.68, "bond_order": 0.71, "charge": -0.92, "hydrogen_bonds_accepted": 0, "angle_from_the_leaving_atom": 92}, {"atoms": "Si5–O7", "group": "OH", "length_ang": 1.701, "bond_order": 0.65, "charge": -0.88, "hydrogen_bonds_accepted": 1, "angle_from_the_leaving_atom": 90}, {"atoms": "Si5–O8", "group": "OH", "length_ang": 1.704, "bond_order": 0.63, "charge": -0.86, "hydrogen_bonds_accepted": 2, "angle_from_the_leaving_atom": 90}, {"atoms": "Si5–O9", "group": "OH", "length_ang": 1.785, "bond_order": 0.53, "charge": -0.87, "hydrogen_bonds_accepted": 1, "angle_from_the_leaving_atom": 178}], "other_changing_bonds": [{"atoms": "O9–H18", "length_ang": 1.5, "bond_order": 0.21}, {"atoms": "O10–H18", "length_ang": 1.042, "bond_order": 0.63}, {"atoms": "O10–H20", "length_ang": 1.187, "bond_order": 0.44}, {"atoms": "O12–H20", "length_ang": 1.238, "bond_order": 0.4}]}, {"point": "intermediate 2", "what": "an adduct", "molecules": "BSiH₆O₇⁻ + H₃O⁺ + 2 H₂O", "free_energy_at_25_C_kJ_per_mol": {"ωB97M-V": 77.3, "PBE0-D3(BJ)": 72.1, "r²SCAN-D4": 64.6, "LC-ωPBE-D3(BJ)": 76.9, "ωB97M-V in C-PCM": 81.9}, "energy_without_thermal_terms_by_ωB97M-V_kJ_per_mol": 7.1, "centre": "Si5", "centre's_charge": 1.88, "centre's_neighbours": [{"atoms": "Si5–O4", "group": "O(B), which leaves", "length_ang": 1.757, "bond_order": 0.52, "charge": -0.87, "hydrogen_bonds_accepted": 0}, {"atoms": "Si5–O6", "group": "OH", "length_ang": 1.701, "bond_order": 0.65, "charge": -0.88, "hydrogen_bonds_accepted": 1, "angle_from_the_leaving_atom": 88}, {"atoms": "Si5–O7", "group": "OH", "length_ang": 1.698, "bond_order": 0.67, "charge": -0.88, "hydrogen_bonds_accepted": 1, "angle_from_the_leaving_atom": 90}, {"atoms": "Si5–O8", "group": "OH", "length_ang": 1.76, "bond_order": 0.6, "charge": -0.96, "hydrogen_bonds_accepted": 0, "angle_from_the_leaving_atom": 176}, {"atoms": "Si5–O11", "group": "OH", "length_ang": 1.714, "bond_order": 0.62, "charge": -0.86, "hydrogen_bonds_accepted": 1, "angle_from_the_leaving_atom": 88}]}, {"point": "saddle 3", "what": "Between the two ends of its descents, Si5–O4 breaks and H20 moves from O10 to O4.", "unstable_mode_per_cm": "677i", "that_mode_mostly_changes": ["O10–H20", "O4–H20"], "free_energy_at_25_C_kJ_per_mol": {"ωB97M-V": 72.7, "PBE0-D3(BJ)": 67.3, "r²SCAN-D4": 58.8, "LC-ωPBE-D3(BJ)": 71.8, "ωB97M-V in C-PCM": 74.2}, "energy_without_thermal_terms_by_ωB97M-V_kJ_per_mol": 15.7, "note": "By ωB97M-V, with the thermal terms, it lies under a neighbouring minimum, and so is no barrier from that side.", "centre": "Si5", "centre's_charge": 1.88, "centre's_neighbours": [{"atoms": "Si5–O4", "group": "OH(B), which leaves", "length_ang": 1.899, "bond_order": 0.4, "charge": -0.77, "hydrogen_bonds_accepted": 0}, {"atoms": "Si5–O6", "group": "OH", "length_ang": 1.734, "bond_order": 0.62, "charge": -0.95, "hydrogen_bonds_accepted": 0, "angle_from_the_leaving_atom": 178}, {"atoms": "Si5–O7", "group": "OH", "length_ang": 1.677, "bond_order": 0.67, "charge": -0.88, "hydrogen_bonds_accepted": 1, "angle_from_the_leaving_atom": 87}, {"atoms": "Si5–O8", "group": "OH", "length_ang": 1.687, "bond_order": 0.68, "charge": -0.88, "hydrogen_bonds_accepted": 1, "angle_from_the_leaving_atom": 85}, {"atoms": "Si5–O9", "group": "OH", "length_ang": 1.683, "bond_order": 0.68, "charge": -0.88, "hydrogen_bonds_accepted": 1, "angle_from_the_leaving_atom": 85}], "other_changing_bonds": [{"atoms": "O4–H20", "length_ang": 1.207, "bond_order": 0.4}, {"atoms": "O10–H20", "length_ang": 1.217, "bond_order": 0.42}]}, {"point": "the products' complex", "molecules": "SiH₄O₄ + BH₃O₃ + 3 H₂O", "free_energy_at_25_C_kJ_per_mol": {"ωB97M-V": 12.2, "PBE0-D3(BJ)": 8.0, "r²SCAN-D4": 5.4, "LC-ωPBE-D3(BJ)": 16.2, "ωB97M-V in C-PCM": 15.8}, "energy_without_thermal_terms_by_ωB97M-V_kJ_per_mol": -49.8, "centre": "Si5", "centre's_charge": 1.94, "centre's_neighbours": [{"atoms": "Si5–O4", "group": "OH(B), which leaves", "length_ang": 3.802, "bond_order": 0, "charge": -0.72, "hydrogen_bonds_accepted": 1}, {"atoms": "Si5–O6", "group": "OH", "length_ang": 1.634, "bond_order": 0.76, "charge": -0.94, "hydrogen_bonds_accepted": 0}, {"atoms": "Si5–O7", "group": "OH", "length_ang": 1.637, "bond_order": 0.74, "charge": -0.92, "hydrogen_bonds_accepted": 0}, {"atoms": "Si5–O8", "group": "OH", "length_ang": 1.643, "bond_order": 0.72, "charge": -0.91, "hydrogen_bonds_accepted": 1}, {"atoms": "Si5–O9", "group": "OH", "length_ang": 1.631, "bond_order": 0.77, "charge": -0.95, "hydrogen_bonds_accepted": 0}]}], "barrier": {"at_25_C_kJ_per_mol": {"ωB97M-V": 77.9, "PBE0-D3(BJ)": 72.1, "r²SCAN-D4": 64.6, "LC-ωPBE-D3(BJ)": 76.9, "ωB97M-V in C-PCM": 84.3}, "range_over_the_methods_kJ_per_mol": 19.7, "that_range_as_percent_of_ωB97M-V's_barrier": 25, "by_ωB97M-V_it_runs": "from the separate reactants to saddle 2", "its_parts_by_ωB97M-V_kJ_per_mol": {"energy_in_a_vacuum": 20.5, "the_continuum": -5.3, "zero_point_energy": 9.6, "thermal_enthalpy": -8.0, "minus_T_times_entropy": 61.1}, "the_same_rise_by_the_structures'_B3LYP-D4_kJ_per_mol": 76.7}, "rates": [{"celsius": 25, "barrier_by_ωB97M-V_kJ_per_mol": 77.9, "log10_of_the_rate_per_second_in_pure_water": {"ωB97M-V": -0.8, "PBE0-D3(BJ)": 0.2, "r²SCAN-D4": 1.5, "LC-ωPBE-D3(BJ)": -0.7, "ωB97M-V in C-PCM": -2.0}}, {"celsius": 80, "barrier_by_ωB97M-V_kJ_per_mol": 89.3, "log10_of_the_rate_per_second_in_pure_water": {"ωB97M-V": -0.3, "PBE0-D3(BJ)": 0.6, "r²SCAN-D4": 1.7, "LC-ωPBE-D3(BJ)": -0.1, "ωB97M-V in C-PCM": -1.3}}, {"celsius": 160, "barrier_by_ωB97M-V_kJ_per_mol": 106.2, "log10_of_the_rate_per_second_in_pure_water": {"ωB97M-V": 0.1, "PBE0-D3(BJ)": 1.0, "r²SCAN-D4": 1.9, "LC-ωPBE-D3(BJ)": 0.4, "ωB97M-V in C-PCM": -0.6}}], "net_reaction": {"about": "That bond's reaction with the neutral reagent, between separate molecules in the continuum with no explicit water, each at 1 mol/L but for water, which is pure. Against eight measured equilibria, ωB97M-V's net reactions are 28 kJ/mol (109%) too favourable for the four in which HF replaces a borate's OH, and 6 (47%) off on average for the rest.", "smiles": "O + OB(O)O[Si](O)(O)O >> OB(O)O + O[Si](O)(O)O", "free_energy_at_25_C_kJ_per_mol": {"ωB97M-V": -10.5, "PBE0-D3(BJ)": -11.5, "r²SCAN-D4": -11.2, "LC-ωPBE-D3(BJ)": -10.7, "CCSD(T)": -9.6, "ωB97M-V in C-PCM": -9.5}, "energy_without_thermal_terms_by_ωB97M-V_kJ_per_mol": 4.2}, "other_saddles_or_held_points": {"about": "These are the structures' own B3LYP-D4 energies, with no thermal terms, above the reactants' complex. None is on the paths above.", "list": [{"between": ["the reactants' complex", "intermediate 2"], "is_a_saddle": true, "energy_kJ_per_mol": 83.0, "changing_bonds_ang": ["O–H 1.16", "O–H 1.54", "O–H 1.03", "O–H 1.26"]}, {"between": ["the products' complex", "intermediate 1"], "is_a_saddle": true, "energy_kJ_per_mol": 92.5, "changing_bonds_ang": ["O–H 1.59", "O–H 1.22", "O–H 1.21", "O–H 1.02"]}]}, "starts_in_the_search": 8029, "series": ["Si(OH)₃ bound to a glass's dopant through O, in which what changes is the group that leaves", "Si(OH)₃–OB(OH)₂ with each etchant"], "structures_ang": {"the separate cluster": ["O 2.422 1.452 0.560", "B 1.533 0.458 0.258", "O 1.956 -0.838 0.142", "O 0.203 0.745 0.060", "Si -1.135 -0.137 -0.262", "O -1.400 -1.011 1.094", "O -0.992 -1.056 -1.603", "O -2.360 0.864 -0.652", "H 2.009 2.328 0.617", "H 2.907 -0.954 0.293", "H -2.158 -1.614 1.121", "H -0.351 -1.783 -1.606", "H -2.633 1.546 -0.021"], "the reactants' complex": ["O -1.209 -0.036 1.763", "B -0.651 -1.255 1.496", "O -0.248 -1.984 2.587", "O -0.477 -1.771 0.235", "Si -0.246 -1.390 -1.339", "O -1.581 -0.727 -1.995", "O 0.112 -2.749 -2.169", "O 1.022 -0.371 -1.458", "O 0.406 2.321 -0.975", "O -2.071 1.397 -0.380", "O 2.679 -0.241 0.602", "O 1.131 1.757 1.681", "H -1.573 0.462 0.990", "H 0.161 -2.827 2.343", "H -1.936 0.065 -1.521", "H -0.562 -3.441 -2.253", "H 0.696 1.454 -1.339", "H -1.288 1.951 -0.619", "H 0.693 2.996 -1.610", "H 1.698 -0.389 -0.716", "H -2.833 1.992 -0.315", "H 2.184 0.458 1.101", "H 2.649 -1.027 1.168", "H 0.339 1.244 1.928", "H 0.907 2.113 0.793"], "saddle 1": ["O 3.913 -1.780 1.616", "B 2.621 -1.323 1.479", "O 1.638 -2.107 2.030", "O 2.363 -0.148 0.830", "Si 0.958 0.688 0.394", "O 1.350 2.178 0.992", "O 1.054 0.510 -1.260", "O -0.137 -0.243 1.173", "O -0.841 1.907 -0.178", "O -2.773 0.487 -1.476", "O -2.819 -0.093 1.200", "O -0.842 -0.995 -2.631", "H 4.559 -1.186 1.205", "H 0.768 -1.677 1.880", "H 2.224 2.206 1.411", "H 1.893 0.116 -1.548", "H -1.122 -0.114 1.168", "H -1.543 1.470 -0.724", "H -0.573 2.695 -0.675", "H -2.180 -0.121 -1.992", "H -3.396 0.877 -2.107", "H -3.181 -0.965 1.419", "H -3.002 0.032 0.241", "H -0.133 -0.510 -2.149", "H -0.796 -1.905 -2.298"], "intermediate 1": ["O 3.894 -1.710 1.615", "B 2.592 -1.271 1.478", "O 1.626 -2.072 2.038", "O 2.315 -0.108 0.825", "Si 0.883 0.722 0.368", "O 1.351 2.204 0.955", "O 1.050 0.450 -1.279", "O -0.157 -0.247 1.202", "O -0.752 1.805 -0.172", "O -2.702 0.502 -1.433", "O -2.860 -0.115 1.243", "O -0.853 -0.957 -2.717", "H 4.529 -1.108 1.199", "H 0.753 -1.645 1.887", "H 2.231 2.187 1.358", "H 1.877 -0.010 -1.490", "H -1.141 -0.131 1.215", "H -1.483 1.368 -0.700", "H -0.531 2.630 -0.632", "H -2.151 -0.106 -1.996", "H -3.294 0.981 -2.032", "H -3.221 -0.992 1.445", "H -3.012 0.015 0.280", "H -0.134 -0.507 -2.212", "H -0.811 -1.886 -2.444"], "saddle 2": ["O 3.597 -1.321 1.687", "B 2.279 -0.903 1.601", "O 1.413 -1.524 2.477", "O 1.902 0.042 0.708", "Si 0.451 0.997 0.382", "O 1.100 2.348 1.141", "O 0.688 0.790 -1.289", "O -0.505 -0.159 1.191", "O -1.043 1.921 0.065", "O -2.889 0.853 -1.305", "O -1.065 -2.430 -0.336", "O -1.322 -0.670 -2.332", "H 4.166 -0.849 1.061", "H 0.511 -1.186 2.295", "H 2.005 2.206 1.452", "H 1.517 0.323 -1.476", "H -1.414 0.130 1.363", "H -2.185 1.365 -0.731", "H -0.884 2.833 -0.217", "H -2.200 0.071 -1.874", "H -3.257 1.484 -1.946", "H -0.298 -3.019 -0.397", "H -0.795 -1.716 0.287", "H -0.507 -0.139 -2.106", "H -1.266 -1.445 -1.700"], "intermediate 2": ["O -0.845 2.501 0.955", "B -1.441 1.369 0.396", "O -2.795 1.199 0.585", "O -0.656 0.524 -0.296", "Si -0.795 -1.149 -0.815", "O 0.176 -0.740 -2.151", "O -2.482 -0.985 -0.904", "O -0.848 -2.856 -1.240", "O 2.558 0.334 -1.386", "O 1.492 1.935 2.267", "O 0.007 -1.589 0.635", "O 2.139 -0.239 1.087", "H -1.476 3.070 1.422", "H -3.051 0.378 0.105", "H 0.390 -1.506 -2.703", "H -2.960 -1.811 -1.062", "H -1.312 -3.066 -2.062", "H 2.576 1.290 -1.553", "H 1.688 0.018 -1.748", "H 1.885 0.623 1.593", "H 1.293 1.805 3.208", "H 0.635 2.198 1.849", "H 0.151 -2.545 0.710", "H 1.280 -0.796 0.978", "H 2.391 0.038 0.130"], "saddle 3": ["O 1.191 -2.625 1.521", "B 0.366 -2.209 0.517", "O -0.482 -3.097 -0.098", "O 0.341 -0.902 0.063", "Si 0.976 0.715 0.831", "O 1.595 2.161 1.563", "O 2.150 -0.211 1.592", "O -0.571 0.850 1.488", "O 1.222 1.217 -0.757", "O -1.394 -0.633 -1.608", "O -0.149 1.157 -3.117", "O -2.937 0.640 0.127", "H 1.745 -1.857 1.801", "H -0.393 -3.997 0.249", "H 1.126 2.981 1.355", "H 2.713 0.295 2.196", "H -0.657 1.608 2.086", "H -3.551 0.064 0.608", "H 1.672 2.074 -0.794", "H -0.498 -0.765 -0.794", "H -1.057 0.015 -2.290", "H -2.107 -0.166 -1.083", "H 0.449 1.205 -2.331", "H 0.387 0.771 -3.827", "H -2.136 0.711 0.704"], "the products' complex": ["O -0.657 -1.881 -2.978", "B -0.733 -1.750 -1.617", "O 0.357 -1.994 -0.829", "O -1.927 -1.355 -1.049", "Si -0.867 1.915 0.577", "O -0.157 1.847 -0.893", "O -2.030 3.066 0.538", "O -1.612 0.497 0.942", "O 0.184 2.269 1.773", "O 0.086 -1.506 1.822", "O 2.050 0.245 -0.981", "O 2.152 0.408 1.825", "H 0.214 -2.172 -3.287", "H 0.208 -1.895 0.147", "H 0.671 1.313 -0.989", "H -1.772 3.979 0.341", "H -1.853 -0.103 0.197", "H 0.955 1.647 1.871", "H -2.633 -1.208 -1.698", "H -0.615 -0.820 1.746", "H -0.245 -2.167 2.449", "H 1.620 -0.634 -1.064", "H 2.714 0.290 -1.685", "H 1.565 -0.364 1.978", "H 2.326 0.371 0.860"]}, "run_times": ["search by a learned potential (OrbMol-v2) plus a model of solvation (25 atoms): 798 s on 32 vCPUs (AMD EPYC).", "convergence of saddles, with the descents to their ends, by B3LYP-D4 in C-PCM water, in PySCF, 7 runs (25 atoms): 273 to 726 s each on 8 vCPUs (AMD EPYC, Intel Xeon).", "relaxation of the lowest candidates by B3LYP-D4 in C-PCM water, in PySCF, 4 runs (25 atoms): 363 to 612 s each on 8 vCPUs (AMD EPYC).", "vibrations by B3LYP-D4 in C-PCM water, in PySCF, 8 runs (13 to 25 atoms): 165 to 931 s each on 16 vCPUs (AMD EPYC, Intel Xeon).", "search by a learned potential (OrbMol-v2) plus a model of solvation, 2 runs (12 to 13 atoms): 172 to 287 s each on 16 vCPUs (AMD EPYC).", "relaxation of the lowest candidates by B3LYP-D4 in C-PCM water, in PySCF, 5 runs (3 to 13 atoms): 17 to 233 s each on 4 vCPUs (AMD EPYC).", "vibrations by B3LYP-D4 in C-PCM water, in PySCF, 4 runs (3 to 12 atoms): 7 to 235 s each on 4 vCPUs (AMD EPYC, Intel Xeon).", "search by a learned potential (OrbMol-v2) plus a model of solvation, 3 runs (3 to 9 atoms): 10 to 208 s each on 4 vCPUs (AMD EPYC).", "def2-TZVPD single points in PySCF, in four functionals in SMD water, and in ωB97M-V also in C-PCM and a vacuum, 12 runs (3 to 25 atoms): 18 to 884 s each on 4 vCPUs (AMD EPYC, Intel Xeon)."]}